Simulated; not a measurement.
{"formula": "CaAu2Ga", "space_group": "R-3m", "property": "relaxed structure and formation energy", "method": {"name": "r²SCAN", "program": "our DFT code", "known_error": "On alloys and other crystals with few anions or none in our tests, it missed measured formation enthalpies by 0.05 eV per atom and volumes by 1.5% on average. Its competing phases and elements may have used any of our builds. Put on one zero, their energies agreed within 0.13 meV per atom in nine of ten, but about one magnetic run in fifty ended in another state."}, "notes": ["A learned potential took the relaxation's first steps, and DFT finished it. No distortion of lower symmetry was looked for, except any that an order of spins or orbitals brings, so the crystal may be unstable against one.", "The values with spin–orbit coupling rest on a further run, with no atom moved. All the others leave it out. In our tests on six compounds, our DFT code and VASP differed by 0.01 eV per atom on average in the coupling's effect on the formation energy.", "The hull is built from a list of measured and predicted phases of these elements, in the same method. Most of those were relaxed by a learned potential and then loosely by DFT, which in a few left the potential's cell as it was.", "In our tests the cohesive energies of 22 transition metals missed by 0.4 eV per atom on average, and a compound carries its elements' errors in proportion.", "The states at the Fermi level are averaged over about 0.1 eV.", "The formation energy is relative to fcc Ca, fcc Au and α-Ga."], "structure": {"cell": {"a": 4.491, "c": 14.75}, "sites": [["Ca", "3a", 0, 0, 0], ["Au", "6c", 0, 0, 0.2115], ["Ga", "3b", 0, 0, 0.5]], "relaxed_in": "r²SCAN", "before_relaxation": {"source": "a calculated one from the Alexandria database", "space_group": "R-3m", "cell": {"a": 4.557, "c": 14.644}, "sites": [["Ca", "3a", 0, 0, 0], ["Au", "6c", 0, 0, 0.2144], ["Ga", "3b", 0, 0, 0.5]]}}, "values": {"formation_energy_eV_per_atom": -0.592, "energy_above_hull_meV_per_atom": 91, "cohesive_energy_eV_per_atom": 3.53, "band_gap_eV": 0.0, "states_at_fermi_level_per_eV_per_atom": 0.39, "unenhanced_sommerfeld_coefficient_mJ_per_K2_per_mol_of_atoms": 0.92, "density_g_per_cm3": 9.74, "volume_Å3_per_atom": 21.47, "magnetic_order": "none", "formation_energy_with_spin_orbit_eV_per_atom": -0.602, "band_gap_with_spin_orbit_eV": 0.0, "states_at_fermi_level_with_spin_orbit_per_eV_per_atom": 0.4, "dimensions_of_bonding": 3, "is_polar": false, "nearest_neighbours_Å": {"Au–Ga": 2.68, "Ca–Au": 3.12}, "neighbours": {"Ca": "8 Au (2 at 3.12 and 6 at 3.15 Å) and 6 Ga at 3.57 Å", "Au": "3 Ga at 2.68 Å, 3 Au at 2.91 Å and 4 Ca (1 at 3.12 and 3 at 3.15 Å)", "Ga": "6 Au at 2.68 Å and 6 Ca at 3.57 Å [distorted icosahedron]"}, "lowest_mixture_of_other_formulas": [{"formula": "CaAu3Ga", "space_group": "Pa-3", "share_of_atoms": 0.625, "formation_energy_eV_per_atom": -0.614, "structure_is_from": "the Materials Project"}, {"formula": "CaAuGa", "space_group": "Imm2", "share_of_atoms": 0.375, "formation_energy_eV_per_atom": -0.776, "structure_is_by_analogy": true}], "energy_above_that_mixture_meV_per_atom": 83}, "notes_on_the_results": {"notes": ["The crystal lies 91 meV per atom above another structure of this formula, one from OQMD in space group Pnma. That structure has a formation energy of −0.683 eV per atom and 20.3 Å³ per atom, and is listed with 16 atoms in its primitive cell. On its own mesh of k-points, that structure's gap is zero in r²SCAN.", "The CaAuGa in the mixture lies 7 meV per atom below a measured form, which is in space group Pnma (COD 1510615).", "No lower state came from starting with parallel spins."]}, "run_times": {"relaxation_and_ground_state": ["The learned potential PET-MAD, first guess at the structure, which DFT may not use (4 atoms): 17 s on 4 vCPUs (Intel Xeon).", "Our DFT code, r²SCAN single point, 4 runs (4 atoms): from 6 s (432 k-points, light settings) to 18 s (432 k-points, spin-polarised, light settings) on 4 vCPUs (Intel Xeon), summing to 40 s.", "Our DFT code, r²SCAN relaxation (4 atoms, 675 k-points, 5 steps): 23 s on 4 vCPUs (Intel Xeon).", "Our DFT code, r²SCAN relaxation (4 atoms, 2,700 k-points, 6 steps): 17 s on 16 vCPUs (AMD EPYC).", "Our DFT code, r²SCAN single point with band energies (4 atoms, 675 k-points, bands at 264 k-points): 31 s on 4 vCPUs (Intel Xeon).", "Our DFT code, r²SCAN single point with density of states (4 atoms, 2,000 k-points): 25 s on 4 vCPUs (Intel Xeon).", "Our DFT code, r²SCAN+SOC single point with density of states (4 atoms, 2,000 k-points): 27 s on 16 vCPUs (Intel Xeon).", "Together these used 21 vCPU-minutes."]}}